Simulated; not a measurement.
{"formula": "CeBr2Cl", "space_group": "Cmcm", "property": "band gap", "method": {"name": "HSE06, without phonons or spin–orbit coupling", "program": "dft", "known_error": "We have no test on such magnets, and in our tests on 44 magnetic insulators of 3d metals HSE06 missed the measured gap by 0.7 eV on average."}, "notes": ["Whether the gap is direct is judged in the zone of the magnetic cell, which is twice as large as the crystal's primitive cell and folds its bands.", "The remaining notes are on the crystal's structure and ground state.", "r²SCAN leaves the 4f electron of trivalent Ce at the Fermi level, which can make an insulator a metal. A partly filled 4f shell has several states in r²SCAN, and a calculation can end in one that is up to 0.1 eV per atom above the lowest.", "r²SCAN+rVV10 can choose the wrong magnetic order, or give one to a crystal that really has none."], "caution": "The crystal's structure or ground state is in some doubt; see the notes after the results.", "structure": {"cell": {"a": 4.114, "b": 12.415, "c": 9.147}, "sites": [["Ce", "4c", 0, 0.2407, 0.25], ["Br", "8f", 0, 0.1402, 0.564], ["Cl", "4c", 0, 0.5904, 0.25]], "relaxed_in": "r²SCAN+rVV10", "starting_structure": "a calculated one from the Open Quantum Materials Database"}, "values": {"band_gap_eV": 4.21, "gap_type": "indirect, but nearly direct", "least_direct_gap_eV": 4.23}, "ground_state": {"method": "r²SCAN+rVV10", "program": "dft", "energy_above_hull_meV_per_atom": 19, "band_gap_eV": 1.03, "magnetic_order": "antiferromagnetic"}, "notes_on_the_results": {"notes": ["The remaining notes are on the crystal's structure and ground state.", "The crystal lies 19 meV per atom above another structure of this formula, one from OQMD in space group P2_1/m."]}, "run_times": {"this_property": ["HSE06 single point with band energies (16 atoms, 18 k-points, bands at 6 k-points, spin-polarised): 62 min on 16 vCPUs (Intel Xeon)."]}}